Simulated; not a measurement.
{"material": "amorphous Ti₀.₈Sc₀.₂O₁.₉ on 4H-SiC", "family": "amorphous insulators on GaN and silicon carbide", "design": {"channel": "4H-SiC", "host": "Ti", "guest": "Sc", "share": 0.2, "nitrogen": 0}, "what": "one cell of amorphous Ti₀.₈Sc₀.₂O₁.₉", "formula": "Sc8Ti32O76", "method": "Quenched from the melt with the learned potential PET-MAD, which also gave the vibrations, and relaxed with its cell in r²SCAN (our DFT code). The gap with vibrations is from one snapshot, so its difference from the gap at rest is noisy. A gap is at Γ. It passes over one filled level for every 20 anions, and up to as many empty ones that are spread over fewer than ten atoms. The number of empty levels that are passed over is 1 in r²SCAN, 1 in HSE06, and in dielectric-dependent PBE0 1 at rest and 2 in the snapshot. So those four gaps may not all end on the same level. With 1 empty level passed over in each, and the same filled ones, the gaps would be 3.36, 4.55, 4.96 and 4.81 eV. Our DFT code is version 0.2.0, and VASP is version 6.6.1, in our patched build r10. PET-MAD gives forces in two ways, as the gradient of its energy and by a quicker direct prediction, which needn't agree with it. This cell was quenched with the gradient, and the glasses in the method's own check against measurements with the direct forces. The optical permittivity is from r²SCAN in VASP.", "check_against_measurements": {"summary": "Barriers for holes were compared with 18 photoemission values from three groups, mostly of simple oxides on GaN. A change of insulator within one group's values was 0.63 eV off, against 1.03 eV for predicting no change, but among the metal oxides alone it was hardly better than predicting no change. Barriers for electrons failed the same check (1.6 eV off, no better than no change), and oxynitrides, the interface's own dipole and the other properties are unchecked.", "properties": {"barrier for holes": {"bar": "missed, with an error in a change of 0.63 eV, where 0.5 was allowed and predicting no change gives 1.03", "least_change_taken_as_resolved": "0.65 eV"}}, "failed": {"barrier for electrons": "an error in a change of 1.63 eV, against a bar of 0.50 and 1.60 for predicting no change"}}, "known_limit": "Against 12 measured cases on GaN and SiC, ten of this method's conduction edges were within about 0.8 eV, as often high as low. MgO's was about 3 eV too low, and that of an oxide of Al and Ti 1.5 eV too high. So a change in the barrier for electrons between insulators was no better than predicting none.", "caveats": ["By our own rule, a cell is partly crystallised if its cations' strongest Bragg peak is over half a perfect crystal's. Glassy ones have 0.15 to 0.4 of it, and some lie between.", "The hybrid's gaps of these glasses can miss those of real films by about 2 eV either way. Silica's is 9.9 eV against a measured 8.9 (Afanas'ev and Stesmans, 2000), and MgO's barriers on GaN are 2.3 eV for holes and 0.1 for electrons, against a measured 1.2 and 2.8 (Supardan and colleagues, 2019)."], "quench_ps": 13.8, "partly_crystallised": false, "density_g_cm3": 3.475, "optical_permittivity_zz": 4.706, "gap_ev": {"r2scan": 3.361, "hse06": 4.549, "dielectric_dependent_pbe0": 4.956, "dielectric_dependent_pbe0_with_vibrations": 4.822}, "cations": {"Sc": {"anions_around": 5.875, "median_bond_angstrom": 2.146}, "Ti": {"anions_around": 5.188, "median_bond_angstrom": 1.908}}, "largest_force_left_ev_angstrom": 0.055, "structure_from_learned_potential": {"lattice_angstrom": [[11.419, 0.0, 0.0], [0.0, 11.419, 0.0], [0.0, 0.0, 11.419]], "sites_fractional": [["O", 0.3073, 0.0868, 0.5771], ["Ti", 0.2199, 0.4957, 0.9724], ["O", 0.2987, 0.8052, 0.8654], ["Ti", 0.4625, 0.379, 0.0357], ["Ti", 0.0436, 0.8827, 0.3702], ["O", 0.6639, 0.2537, 0.8104], ["O", 0.9199, 0.038, 0.7502], ["Ti", 0.6961, 0.0281, 0.0976], ["Sc", 0.7949, 0.5642, 0.4211], ["O", 0.2587, 0.4149, 0.3096], ["O", 0.6336, 0.3581, 0.0586], ["O", 0.039, 0.9442, 0.9834], ["O", 0.644, 0.643, 0.0241], ["O", 0.2519, 0.1548, 0.2669], ["Ti", 0.2246, 0.6813, 0.2193], ["O", 0.5811, 0.0373, 0.2196], ["O", 0.8154, 0.2614, 0.6494], ["Ti", 0.8928, 0.4585, 0.166], ["O", 0.826, 0.9806, 0.9982], ["O", 0.7496, 0.4951, 0.5879], ["O", 0.1625, 0.6082, 0.8447], ["Ti", 0.8961, 0.8447, 0.9163], ["O", 0.3735, 0.6649, 0.2785], ["Ti", 0.8101, 0.1556, 0.7811], ["O", 0.9212, 0.2322, 0.4094], ["O", 0.2379, 0.6238, 0.0735], ["Ti", 0.2572, 0.9839, 0.2479], ["Sc", 0.5319, 0.8567, 0.2421], ["O", 0.4448, 0.1275, 0.7377], ["Ti", 0.0899, 0.6404, 0.5527], ["O", 0.1507, 0.9987, 0.3926], ["Sc", 0.7911, 0.6255, 0.7325], ["Ti", 0.7421, 0.3587, 0.9363], ["O", 0.0766, 0.1606, 0.61], ["O", 0.0255, 0.3859, 0.2164], ["Ti", 0.4842, 0.6887, 0.6344], ["O", 0.1569, 0.9339, 0.6965], ["O", 0.1301, 0.3207, 0.4598], ["O", 0.6858, 0.8646, 0.1352], ["O", 0.8733, 0.7507, 0.043], ["Ti", 0.3196, 0.2929, 0.2279], ["O", 0.6845, 0.046, 0.7893], ["Ti", 0.8089, 0.1977, 0.3158], ["O", 0.3092, 0.3292, 0.6402], ["Ti", 0.5027, 0.5889, 0.3531], ["O", 0.7989, 0.7308, 0.4568], ["Ti", 0.1556, 0.0574, 0.9801], ["Ti", 0.499, 0.634, 0.0907], ["O", 0.4691, 0.3102, 0.8911], ["O", 0.4536, 0.842, 0.6696], ["O", 0.1705, 0.8348, 0.2445], ["O", 0.4193, 0.5531, 0.7079], ["Ti", 0.6892, 0.3722, 0.6728], ["Ti", 0.953, 0.0076, 0.1184], ["O", 0.4458, 0.7922, 0.0785], ["O", 0.5024, 0.4919, 0.1861], ["O", 0.9762, 0.6069, 0.661], ["O", 0.603, 0.116, 0.0067], ["O", 0.4337, 0.5283, 0.9775], ["Ti", 0.4321, 0.1943, 0.5807], ["O", 0.6218, 0.6908, 0.7055], ["O", 0.1872, 0.5268, 0.4973], ["O", 0.3611, 0.2543, 0.4359], ["O", 0.7114, 0.4629, 0.8074], ["O", 0.8509, 0.2385, 0.9095], ["O", 0.7898, 0.353, 0.2322], ["O", 0.2972, 0.36, 0.0772], ["O", 0.955, 0.4779, 0.4416], ["O", 0.5037, 0.9464, 0.8796], ["Ti", 0.0278, 0.0083, 0.6397], ["Ti", 0.6201, 0.3689, 0.2404], ["Ti", 0.7441, 0.7101, 0.1285], ["O", 0.5438, 0.1089, 0.5172], ["O", 0.0151, 0.7951, 0.8186], ["O", 0.8947, 0.5814, 0.862], ["O", 0.5968, 0.6884, 0.2371], ["O", 0.0757, 0.449, 0.9629], ["O", 0.8286, 0.5949, 0.2284], ["Sc", 0.3373, 0.9766, 0.7159], ["Ti", 0.0898, 0.4498, 0.3466], ["Ti", 0.7752, 0.887, 0.4736], ["Ti", 0.6086, 0.0601, 0.3793], ["O", 0.0532, 0.7417, 0.4391], ["O", 0.7768, 0.7979, 0.8228], ["O", 0.9508, 0.9389, 0.5074], ["O", 0.1181, 0.1769, 0.8885], ["O", 0.532, 0.3385, 0.6445], ["O", 0.7674, 0.0568, 0.4001], ["O", 0.0331, 0.3828, 0.7174], ["O", 0.0778, 0.0987, 0.1276], ["O", 0.8442, 0.4455, 0.0209], ["O", 0.1095, 0.5932, 0.2765], ["O", 0.2668, 0.4005, 0.8391], ["Ti", 0.0243, 0.5216, 0.8141], ["Sc", 0.6284, 0.8726, 0.7544], ["Sc", 0.2016, 0.1572, 0.4532], ["Ti", 0.299, 0.4066, 0.4811], ["O", 0.6217, 0.8978, 0.3941], ["O", 0.2005, 0.7165, 0.6365], ["O", 0.6473, 0.2354, 0.3389], ["O", 0.287, 0.9837, 0.0866], ["O", 0.5231, 0.6828, 0.4787], ["O", 0.4743, 0.2806, 0.1934], ["O", 0.72, 0.9057, 0.6099], ["Ti", 0.4075, 0.4055, 0.7555], ["Sc", 0.9711, 0.3208, 0.5525], ["O", 0.3878, 0.9416, 0.3083], ["O", 0.2871, 0.0238, 0.8813], ["Sc", 0.1622, 0.2754, 0.7575], ["Ti", 0.165, 0.7645, 0.7844], ["Ti", 0.5597, 0.131, 0.8523], ["Ti", 0.3764, 0.9011, 0.9656], ["O", 0.9432, 0.9133, 0.2496], ["O", 0.6429, 0.4847, 0.355], ["O", 0.4289, 0.4812, 0.4503], ["O", 0.8229, 0.1113, 0.1723]]}, "structure_after_r2scan": {"lattice_angstrom": [[11.503, 0.239, -0.013], [0.239, 11.395, 0.175], [-0.013, 0.175, 11.334]], "sites_fractional": [["O", 0.3081, 0.092, 0.5788], ["Ti", 0.2227, 0.5003, 0.9693], ["O", 0.3023, 0.8058, 0.8637], ["Ti", 0.4656, 0.3828, 0.0385], ["Ti", 0.0456, 0.8869, 0.3686], ["O", 0.666, 0.2536, 0.8133], ["O", 0.9198, 0.0287, 0.7541], ["Ti", 0.693, 0.0284, 0.1005], ["Sc", 0.791, 0.563, 0.4205], ["O", 0.255, 0.4172, 0.3059], ["O", 0.6369, 0.3554, 0.0614], ["O", 0.0354, 0.9508, 0.9817], ["O", 0.6423, 0.6461, 0.0214], ["O", 0.2541, 0.1556, 0.2651], ["Ti", 0.2191, 0.6814, 0.2156], ["O", 0.5805, 0.0402, 0.2262], ["O", 0.8172, 0.2573, 0.653], ["Ti", 0.8897, 0.454, 0.166], ["O", 0.8213, 0.9817, 0.9988], ["O", 0.7539, 0.4915, 0.5876], ["O", 0.1665, 0.6067, 0.8382], ["Ti", 0.8948, 0.8476, 0.9132], ["O", 0.3683, 0.6578, 0.2731], ["Ti", 0.8083, 0.1486, 0.7862], ["O", 0.9236, 0.2248, 0.4141], ["O", 0.2317, 0.6295, 0.0687], ["Ti", 0.2557, 0.9839, 0.2485], ["Sc", 0.5349, 0.859, 0.2475], ["O", 0.4391, 0.1344, 0.7402], ["Ti", 0.0926, 0.6474, 0.5547], ["O", 0.1498, 0.0023, 0.3916], ["Sc", 0.7956, 0.6238, 0.7233], ["Ti", 0.7447, 0.3546, 0.9377], ["O", 0.0759, 0.1597, 0.6115], ["O", 0.0254, 0.3851, 0.2156], ["Ti", 0.4882, 0.6907, 0.6336], ["O", 0.16, 0.934, 0.6978], ["O", 0.1294, 0.3221, 0.4605], ["O", 0.6816, 0.8655, 0.134], ["O", 0.8708, 0.75, 0.0412], ["Ti", 0.324, 0.2926, 0.2322], ["O", 0.6806, 0.0461, 0.79], ["Ti", 0.8124, 0.1934, 0.3197], ["O", 0.3123, 0.3329, 0.6357], ["Ti", 0.4995, 0.5863, 0.3532], ["O", 0.8024, 0.7228, 0.4758], ["Ti", 0.1498, 0.0609, 0.9818], ["Ti", 0.4995, 0.6378, 0.0898], ["O", 0.4744, 0.3146, 0.8916], ["O", 0.4558, 0.8444, 0.6649], ["O", 0.1702, 0.8379, 0.2451], ["O", 0.4239, 0.5558, 0.708], ["Ti", 0.6898, 0.3701, 0.674], ["Ti", 0.9485, 0.0112, 0.1162], ["O", 0.4446, 0.7965, 0.0814], ["O", 0.506, 0.4927, 0.1854], ["O", 0.9773, 0.6101, 0.6575], ["O", 0.5918, 0.1108, 0.007], ["O", 0.4329, 0.5333, 0.9786], ["Ti", 0.4326, 0.1965, 0.5784], ["O", 0.6255, 0.6918, 0.7044], ["O", 0.1802, 0.5282, 0.4937], ["O", 0.3603, 0.2551, 0.4308], ["O", 0.7138, 0.4603, 0.8064], ["O", 0.8494, 0.2261, 0.9159], ["O", 0.7908, 0.3503, 0.2364], ["O", 0.3041, 0.3638, 0.0777], ["O", 0.948, 0.4714, 0.4352], ["O", 0.4954, 0.947, 0.8723], ["Ti", 0.0278, 0.0088, 0.6407], ["Ti", 0.6219, 0.368, 0.2434], ["Ti", 0.7421, 0.7094, 0.1245], ["O", 0.544, 0.1037, 0.5207], ["O", 0.0195, 0.794, 0.824], ["O", 0.8959, 0.5766, 0.8575], ["O", 0.5937, 0.6877, 0.2362], ["O", 0.0819, 0.4516, 0.9646], ["O", 0.8233, 0.5925, 0.2269], ["Sc", 0.3399, 0.9779, 0.7177], ["Ti", 0.0856, 0.4519, 0.3442], ["Ti", 0.7823, 0.8822, 0.4798], ["Ti", 0.6152, 0.0588, 0.384], ["O", 0.0506, 0.7411, 0.4316], ["O", 0.7807, 0.7983, 0.8193], ["O", 0.9556, 0.9363, 0.5113], ["O", 0.1127, 0.1858, 0.8917], ["O", 0.5346, 0.3365, 0.6425], ["O", 0.7733, 0.0513, 0.4037], ["O", 0.0377, 0.3832, 0.7154], ["O", 0.0724, 0.0978, 0.1302], ["O", 0.8477, 0.4373, 0.0186], ["O", 0.1035, 0.5955, 0.2705], ["O", 0.2686, 0.3981, 0.8359], ["Ti", 0.0286, 0.5197, 0.8124], ["Sc", 0.6276, 0.8724, 0.754], ["Sc", 0.2006, 0.1575, 0.4514], ["Ti", 0.2952, 0.4087, 0.4772], ["O", 0.6313, 0.8943, 0.3957], ["O", 0.202, 0.7207, 0.6339], ["O", 0.6517, 0.2327, 0.3447], ["O", 0.283, 0.9864, 0.0858], ["O", 0.5217, 0.6812, 0.4761], ["O", 0.479, 0.2828, 0.1986], ["O", 0.722, 0.9098, 0.6121], ["Ti", 0.4086, 0.406, 0.7534], ["Sc", 0.9694, 0.32, 0.5533], ["O", 0.3855, 0.9347, 0.3103], ["O", 0.2794, 0.0266, 0.8789], ["Sc", 0.1688, 0.2729, 0.7556], ["Ti", 0.1686, 0.7683, 0.7838], ["Ti", 0.5573, 0.1371, 0.851], ["Ti", 0.3729, 0.9036, 0.9639], ["O", 0.9406, 0.9148, 0.2501], ["O", 0.641, 0.481, 0.358], ["O", 0.4238, 0.4815, 0.4503], ["O", 0.8172, 0.1123, 0.1719]]}, "run_times": ["r²SCAN and HSE06 on the channel's crystal in our DFT code (8 atoms): 8 s on 16 vCPUs (Intel Xeon).", "melt and quench of the insulator on the channel with PET-MAD, 10 runs (267 atoms): 1,107 to 2,271 s each on 16 vCPUs (AMD EPYC, Intel Xeon).", "r²SCAN relaxation of the stack in our DFT code, 10 runs (363 atoms): 186 to 449 s each on 16 vCPUs (Intel Xeon).", "melt, quench and vibrations of the glass with PET-MAD, on its energy's gradient, 6 runs (116 atoms): 4,211 to 4,891 s each on 4 vCPUs (AMD EPYC).", "r²SCAN relaxation of the glass in our DFT code, 6 runs (116 atoms): 177 to 601 s each on 16 vCPUs (AMD EPYC, Intel Xeon).", "levels of the glass in our DFT code, once with HSE06 and twice with dielectric-dependent PBE0, 6 runs (116 atoms): 321 to 1,067 s each on 16 vCPUs (AMD EPYC, Intel Xeon)."]}